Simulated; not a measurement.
{"formula": "VCoNiRh", "space_group": "Pmmm", "property": "optical response and colour of a metal", "method": {"name": "r²SCAN", "program": "dft", "known_error": "In our tests on 21 metals, its reflectance near 633 nm missed the measured one by 4 percentage points in the median, but by 19 to 28 in copper, TiN and AuAl₂, and in an earlier test by 38 in VN."}, "notes": ["The spectrum is that of independent particles, without local fields or spin–orbit coupling. The free electrons' damping isn't calculated, but taken as 0.1 eV. The transitions between bands are smeared by 0.1 eV, and their lifetimes, which would smooth peaks and dips, are left out.", "A reflectance is a flat surface's at normal incidence, and the colour is that of its mirror reflection in daylight. They and ε are means over polarisations. The film is free-standing and has that mean ε, and the sunlight is AM1.5G. The sphere is far smaller than the wavelength, and a value for a range is a mean over photon energy.", "These are the figures of the magnetic order that is given, and can change much with that order. The plasma energy and colour can be far off if the moments are false.", "The lowest plasmon is taken as the first energy at which ε₁ rises through zero with an ε₂ under 2, or under 5 if that zero is sharp. The strongest peak of energy loss can lie far higher. Over 8 eV ε₁ often grazes zero, so the plasmon can be many eV wide, and another zero could have counted. Its energy hasn't been tested against measurement.", "The remaining notes are on the crystal's structure and ground state.", "r²SCAN puts the magnetic metals Cr, Fe and Co too low in energy beside many of their compounds, so one that has been made can seem unstable, most of all where that element is among its competing phases.", "r²SCAN can give a metal moments that are too large, or that the real one lacks, and can choose the wrong order."], "structure": {"cell": {"a": 3.582, "b": 3.634, "c": 3.665}, "sites": [["V", "1a", 0, 0, 0], ["Co", "1d", 0.5, 0, 0.5], ["Ni", "1g", 0, 0.5, 0.5], ["Rh", "1f", 0.5, 0.5, 0]], "relaxed_in": "r²SCAN", "starting_structure": "a calculated one from the Alexandria database"}, "values": {"unscreened_plasma_energy_of_free_electrons_eV": 4.02, "least_unscreened_plasma_energy_over_polarisations_eV": 3.91, "polarisation_of_plasmon_and_onset": "none, as they are those of the mean ε", "lowest_plasmon_eV": 10.86, "interband_onset_eV": null, "reflectance_percent": {"450 nm": 69, "550 nm": 70, "633 nm": 69, "650 nm": 69}, "permittivity_at_633_nm": {"ε1": -4.1, "ε2": 53}, "interband_ε2": {"0.5 eV": 47, "0.75 eV": 51, "1 eV": 52, "1.25 eV": 56, "1.5 eV": 60, "2 eV": 51, "3 eV": 24, "5 eV": 6.9}, "plasmonic_quality_−ε1/ε2_at_633_nm": 0.08, "colour_CIELAB": {"L*": 87, "a*": -1, "b*": 0, "C*": 1}, "sunlight_absorbed_by_an_opaque_piece_percent": 32, "daylight_through_a_10_nm_film_percent": 8, "width_of_hyperbolic_range_eV": 0.0, "absorption_of_a_small_sphere_in_water_um2_per_um3": {"400 to 700 nm": 7.1, "700 to 1350 nm": 2.1}, "mean_interband_ε2_from_800_to_2500_nm": 53}, "ground_state": {"method": "r²SCAN", "program": "dft", "energy_above_hull_meV_per_atom": 13, "magnetic_order": "ferrimagnetic"}, "notes_on_the_results": {"notes": ["The free electrons' plasma energy is 4.02 eV (3.9 along a, 4.0 along b and 4.1 along c). The mean ε₁ first rises through zero at 0.47 eV, but with an ε₂ of 61 that is too damped to count as a plasmon. The lowest zero that is sharp, or has little loss, is the plasmon at 10.86 eV.", "Up to 8 eV, the mean ε₂ of the transitions between bands has a local peak of 62 at 1.6 eV. It is already over 1 at 0.3 eV, the lowest energy that is looked at, so no onset is given. A clear window, in which it stays under 1 just above the plasmon, is looked for only where the plasmon lies under 5 eV.", "At 633 nm, by axis, ε is −4.5 + 58i along a, 1.0 + 56i along b and −8.7 + 44i along c.", "The absorption of a small sphere of it in water has no strong, clear peak between 0.5 and 5 eV, but rises to 68 μm² per μm³ by 5 eV. The sphere's plasmon needs ε₁ near −3.5 and a small ε₂.", "From 1.67 eV to 1.97 eV, ε₁ is negative for one polarisation and positive for another, and that is the widest of several such stretches. But to count as hyperbolic it has to be larger in size than ε₂ in both, and no such range is 0.05 eV wide. Within that stretch it comes nearest at 1.76 eV, where ε is 7.9 + 64i along a, 7.8 + 57i along b and −7.8 + 58i along c."]}, "run_times": {"this_property": ["r²SCAN single point with independent-particle optics (4 atoms, 4,394 k-points, 72 bands, k·p interpolation between the k-points, spin-polarised): 81 s on 16 vCPUs (AMD EPYC)."]}}